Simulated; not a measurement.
{"formula": "BaSrCa2Au", "space_group": "P4/mmm", "property": "Mössbauer parameters", "of": {"nucleus": "197Au"}, "method": {"name": "r²SCAN", "program": "dft", "known_error": "Those of linear gold(I) were 11 to 38% too small, and those of square-planar gold(III) up to 1.9 mm/s off, most of all where the measured one is near zero."}, "notes": ["Spin–orbit coupling is left out, which can move the gradients at and beside Au. In our tests it moved some heavy elements' by next to nothing, and Bi's in Bi₂Se₃ by over half.", "The line was fitted to shifts from −1.47 to +2.45 mm/s, so one outside that range may be further off."], "values": {"sites": {"Au": {"isomer_shift_mm_per_s": null, "quadrupole_splitting_mm_per_s": 2.15, "Vzz_1e21_V_per_m2": 20.3, "asymmetry": 0, "Vzz_axis": "along c (towards a neighbouring Ba)"}}}, "structure": {"cell": {"a": 5.951, "c": 6.295}, "sites": [["Ba", "1a", 0, 0, 0], ["Sr", "1c", 0.5, 0.5, 0], ["Ca", "2e", 0, 0.5, 0.5], ["Au", "1b", 0, 0, 0.5]], "relaxed_in": "r²SCAN", "starting_structure": "a calculated one from the Alexandria database"}, "ground_state": {"method": "r²SCAN", "program": "dft", "energy_above_hull_meV_per_atom": null, "magnetic_order": "none"}, "notes_on_the_results": {"notes": ["The parameters are for atoms at rest. Velocities are for the γ ray of 77.3 keV. The splitting has the sign of eQVzz, for the ground level's tabulated quadrupole moment Q of +547 mb (Stone, IAEA, INDC(NDS)-0833, 2021).", "At Au the isomer shift comes out as +8.61 mm/s.", "By Löwdin's projections in the DFT code, Au's d orbitals hold 9.67 electrons, and dxy + dx²−y² − (dxz + dyz)/2 − dz² is +0.01, with z along the axis of Vzz. These counts move charge from anions to cations, so they compare only between sites with like neighbours, and to about 0.03 electron. A positive imbalance makes Vzz more positive, but uneven p orbitals, which aren't counted, often outweigh it.", "The isomer shift is against a source in Pt, from the density at the nucleus by a straight line that is fitted to the measured shifts of 12 sites. It misses those by nearly a fifth of their range, so the shift isn't given as a value.", "The remaining notes are on the crystal's structure and ground state.", "We don't give the energy above the hull, which is in doubt."]}, "run_times": {"this_property": ["r²SCAN single point with electric field gradients (5 atoms, 1,764 k-points): 37 s on 4 vCPUs (Intel Xeon).", "r²SCAN single point with electric field gradients on a coarser k-mesh as a check (5 atoms, 810 k-points): 39 s on 4 vCPUs (Intel Xeon).", "r²SCAN single point (5 atoms, 392 k-points): 16 s on 4 vCPUs (Intel Xeon).", "Together these used 6.1 vCPU-minutes."]}}